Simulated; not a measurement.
{"series": "Wet etching of Si(OH)₃–OAs(OH)₂, with 3 further water molecules", "what_changes": "the etchant", "about": "These values are gathered from the members' own records, and the series may have further members that aren't given here. A pair of members is compared in the methods that have both. The methods disagree on it if two put it in opposite orders, each by more than any stated margin, and it's otherwise too close to tell if one is within that margin. Signs are counted likewise. A percentage is null where the mean size is within the margin. Agreement between methods doesn't show that they're right.", "quantities": [{"quantity": "the free-energy barrier at 25 °C, in kJ/mol, as the largest rise from the separate reactants, their complex or an intermediate", "methods_and_checks": ["Each cluster is a free molecule, whose name gives the bond that breaks after a dash, or as atoms 1 and 2 of its SMILES, and one step's rate isn't a film's etch rate. The functionals' values are def2-TZVPD single points by PySCF 2.15.1, in SMD water unless another continuum is named, on B3LYP-D4's structures, which a learned potential proposed, and with B3LYP-D4's vibrations. Any CCSD(T) is Psi4 1.11's DLPNO, with MP2's correction to the basis limit and ωB97M-V's solvation. The separate reactants are the cluster alone, and the etchant with its waters, each at 1 mol/L but for water, which is pure. Every method's barrier is along the path whose top is the lowest found by ωB97M-V, though it may start from a minimum beside that path, and every method's highest free energy is on that same path, which needn't be the lowest by the other methods. These calculations missed their check against measurements. ωB97M-V's barriers are 13 kJ/mol (17%) off on average for molecules in water, and order 49 of 53 clearly different pairs rightly, but its differences are about as far off as the measured ones are large. Against films' etch rates it's 27 kJ/mol (30%) off for Si, Ge and their compounds, and 44 (54%) too low for metals' oxides. It orders only 24 of 35 clear pairs of films rightly, and wrongly makes nitride faster than silica in dilute HF, and Ge slower than Si in H₂O₂.", {"for": ["OH⁻", "H₃O⁺ (hydrolysis)", "water, helped by H₃PO₄", "water, helped by NH₃", "OH⁻ with N(CH₃)₄⁺"], "about": "Water's own path also runs in such a bath, so a barrier above water's doesn't mean that this etchant slows the step."}, {"for": ["H₃O⁺ (hydrolysis)"], "about": "H₃O⁺ has to stay beside the bond, and one of its own few waters attacks, so its barrier is probably higher than in a bath. "}, {"for": ["two HF", "HF with H₃O⁺", "F⁻ with NH₄⁺", "HF₂⁻ with NH₄⁺", "HF with HCl", "HF with H₃PO₄", "H₃PO₄ with H₃O⁺", "OH⁻ with N(CH₃)₄⁺"], "about": "The etchant's parts start together, and the cost of bringing them together from a dilute bath is left out."}], "members": [{"member": "water", "note": "Associative.", "ωB97M-V": 80.5, "PBE0-D3(BJ)": 72.8, "r²SCAN-D4": 68.2, "LC-ωPBE-D3(BJ)": 75.7, "ωB97M-V in C-PCM": 85.9}, {"member": "OH⁻", "note": "Associative.", "ωB97M-V": 40.8, "PBE0-D3(BJ)": 45.4, "r²SCAN-D4": 42.3, "LC-ωPBE-D3(BJ)": 38.6, "ωB97M-V in C-PCM": 42.4}, {"member": "H₃O⁺ (hydrolysis)", "note": "Associative.", "PBE0-D3(BJ)": 75.5, "r²SCAN-D4": 72.4, "LC-ωPBE-D3(BJ)": 79.0, "ωB97M-V in C-PCM": 76.5}, {"member": "HF", "note": "Associative.", "ωB97M-V": 48.5, "PBE0-D3(BJ)": 48.9, "r²SCAN-D4": 40.7, "LC-ωPBE-D3(BJ)": 50.4, "ωB97M-V in C-PCM": 49.0}, {"member": "F⁻", "note": "Associative.", "ωB97M-V": 42.4, "PBE0-D3(BJ)": 44.4, "r²SCAN-D4": 34.0, "LC-ωPBE-D3(BJ)": 49.4, "ωB97M-V in C-PCM": 36.0}, {"member": "HF₂⁻", "note": "Associative.", "ωB97M-V": 62.0, "PBE0-D3(BJ)": 56.9, "r²SCAN-D4": 45.0, "LC-ωPBE-D3(BJ)": 63.6, "ωB97M-V in C-PCM": 50.1}, {"member": "two HF", "note": "Associative. Its zero leaves out the coming together of HF and HF from a dilute bath, whose free energy is +4 kJ/mol by ωB97M-V at 1 mol/L, from three waters round each.", "ωB97M-V": 54.6, "PBE0-D3(BJ)": 55.9, "r²SCAN-D4": 48.7, "LC-ωPBE-D3(BJ)": 57.7, "ωB97M-V in C-PCM": 53.5}, {"member": "H₂F₃⁻", "note": "Associative.", "ωB97M-V": 51.4, "PBE0-D3(BJ)": 54.2, "r²SCAN-D4": 49.0, "LC-ωPBE-D3(BJ)": 55.8, "ωB97M-V in C-PCM": 48.2}, {"member": "HF with H₃O⁺", "note": "Associative. Its zero leaves out the coming together of HF and H₃O⁺ from a dilute bath, whose free energy is +21 kJ/mol by ωB97M-V at 1 mol/L, from three waters round each.", "ωB97M-V": 50.6, "PBE0-D3(BJ)": 52.6, "r²SCAN-D4": 47.1, "LC-ωPBE-D3(BJ)": 53.9, "ωB97M-V in C-PCM": 52.2}, {"member": "F⁻ with NH₄⁺", "note": "Associative. Its zero leaves out the coming together of F⁻ and NH₄⁺ from a dilute bath, whose free energy is −6 kJ/mol by ωB97M-V at 1 mol/L, from three waters round each.", "ωB97M-V": 58.4, "PBE0-D3(BJ)": 54.4, "r²SCAN-D4": 47.3, "LC-ωPBE-D3(BJ)": 65.0, "ωB97M-V in C-PCM": 42.6}, {"member": "HF₂⁻ with NH₄⁺", "note": "Associative. Its zero leaves out the coming together of HF₂⁻ and NH₄⁺ from a dilute bath, whose free energy is +11 kJ/mol by ωB97M-V at 1 mol/L, from three waters round each.", "ωB97M-V": 45.4, "PBE0-D3(BJ)": 42.3, "r²SCAN-D4": 30.8, "LC-ωPBE-D3(BJ)": 45.5, "ωB97M-V in C-PCM": 45.1}, {"member": "HF with HCl", "note": "Associative. Its zero leaves out the coming together of Cl⁻, H₃O⁺ and HF from a dilute bath, whose free energy is +45 kJ/mol by ωB97M-V at 1 mol/L, from three waters round each.", "ωB97M-V": 42.8, "PBE0-D3(BJ)": 45.3, "r²SCAN-D4": 41.0, "LC-ωPBE-D3(BJ)": 46.1, "ωB97M-V in C-PCM": 40.2}, {"member": "HF with H₃PO₄", "note": "Associative. Its zero leaves out the coming together of HF and H₃PO₄ from a dilute bath, whose free energy is +3 kJ/mol by ωB97M-V at 1 mol/L, from three waters round each.", "ωB97M-V": 52.3, "PBE0-D3(BJ)": 47.3, "r²SCAN-D4": 39.6, "LC-ωPBE-D3(BJ)": 51.0, "ωB97M-V in C-PCM": 53.9}, {"member": "H₃PO₄", "note": "Associative.", "ωB97M-V": 63.7, "PBE0-D3(BJ)": 61.2, "r²SCAN-D4": 57.5, "LC-ωPBE-D3(BJ)": 63.2, "ωB97M-V in C-PCM": 64.0}, {"member": "H₂PO₄⁻", "note": "Associative.", "ωB97M-V": 56.7, "PBE0-D3(BJ)": 55.1, "r²SCAN-D4": 47.9, "LC-ωPBE-D3(BJ)": 51.9, "ωB97M-V in C-PCM": 55.3}, {"member": "H₃PO₄ with H₃O⁺", "note": "Associative. Its zero leaves out the coming together of H₃PO₄ and H₃O⁺ from a dilute bath, whose free energy is +10 kJ/mol by ωB97M-V at 1 mol/L, from three waters round each. Its record lists a doubt.", "ωB97M-V": 64.0, "PBE0-D3(BJ)": 56.2, "r²SCAN-D4": 53.0, "LC-ωPBE-D3(BJ)": 62.0, "ωB97M-V in C-PCM": 79.7}, {"member": "water, helped by H₃PO₄", "note": "Associative.", "ωB97M-V": 73.6, "PBE0-D3(BJ)": 68.4, "r²SCAN-D4": 62.3, "LC-ωPBE-D3(BJ)": 71.5, "ωB97M-V in C-PCM": 82.2}, {"member": "water, helped by NH₃", "note": "Associative.", "ωB97M-V": 63.0, "PBE0-D3(BJ)": 52.8, "r²SCAN-D4": 45.8, "LC-ωPBE-D3(BJ)": 57.5, "ωB97M-V in C-PCM": 53.7}, {"member": "OH⁻ with N(CH₃)₄⁺", "note": "Associative. Its zero leaves out the coming together of C₄H₁₂N⁺ and OH⁻ from a dilute bath, whose free energy is +6 kJ/mol by ωB97M-V at 1 mol/L, from three waters round each.", "ωB97M-V": 43.6, "PBE0-D3(BJ)": 47.7, "r²SCAN-D4": 43.4, "LC-ωPBE-D3(BJ)": 41.6, "ωB97M-V in C-PCM": 57.5}, {"member": "HO₂⁻, keeping its O–O bond", "note": "Associative.", "ωB97M-V": 40.8, "PBE0-D3(BJ)": 51.7, "r²SCAN-D4": 45.8, "LC-ωPBE-D3(BJ)": 47.2, "ωB97M-V in C-PCM": 40.6}]}, {"quantity": "the path's highest free energy above the separate reactants at 25 °C, in kJ/mol", "methods_and_checks": ["Each cluster is a free molecule, whose name gives the bond that breaks after a dash, or as atoms 1 and 2 of its SMILES, and one step's rate isn't a film's etch rate. The functionals' values are def2-TZVPD single points by PySCF 2.15.1, in SMD water unless another continuum is named, on B3LYP-D4's structures, which a learned potential proposed, and with B3LYP-D4's vibrations. Any CCSD(T) is Psi4 1.11's DLPNO, with MP2's correction to the basis limit and ωB97M-V's solvation. The separate reactants are the cluster alone, and the etchant with its waters, each at 1 mol/L but for water, which is pure. Every method's barrier is along the path whose top is the lowest found by ωB97M-V, though it may start from a minimum beside that path, and every method's highest free energy is on that same path, which needn't be the lowest by the other methods. These calculations missed their check against measurements. ωB97M-V's barriers are 13 kJ/mol (17%) off on average for molecules in water, and order 49 of 53 clearly different pairs rightly, but its differences are about as far off as the measured ones are large. Against films' etch rates it's 27 kJ/mol (30%) off for Si, Ge and their compounds, and 44 (54%) too low for metals' oxides. It orders only 24 of 35 clear pairs of films rightly, and wrongly makes nitride faster than silica in dilute HF, and Ge slower than Si in H₂O₂.", {"for": ["OH⁻", "H₃O⁺ (hydrolysis)", "water, helped by H₃PO₄", "water, helped by NH₃", "OH⁻ with N(CH₃)₄⁺"], "about": "Water's own path also runs in such a bath, so a barrier above water's doesn't mean that this etchant slows the step."}, {"for": ["H₃O⁺ (hydrolysis)"], "about": "H₃O⁺ has to stay beside the bond, and one of its own few waters attacks, so its barrier is probably higher than in a bath. "}, {"for": ["two HF", "HF with H₃O⁺", "F⁻ with NH₄⁺", "HF₂⁻ with NH₄⁺", "HF with HCl", "HF with H₃PO₄", "H₃PO₄ with H₃O⁺", "OH⁻ with N(CH₃)₄⁺"], "about": "The etchant's parts start together, and the cost of bringing them together from a dilute bath is left out."}], "members": [{"member": "water", "ωB97M-V": 80.5, "PBE0-D3(BJ)": 72.8, "r²SCAN-D4": 67.4, "LC-ωPBE-D3(BJ)": 75.7, "ωB97M-V in C-PCM": 85.9}, {"member": "OH⁻", "ωB97M-V": 25.6, "PBE0-D3(BJ)": 22.8, "r²SCAN-D4": 14.8, "LC-ωPBE-D3(BJ)": 26.1, "ωB97M-V in C-PCM": 8.5}, {"member": "H₃O⁺ (hydrolysis)", "PBE0-D3(BJ)": 75.5, "r²SCAN-D4": 72.4, "LC-ωPBE-D3(BJ)": 79.0, "ωB97M-V in C-PCM": 76.5}, {"member": "HF", "ωB97M-V": 48.5, "PBE0-D3(BJ)": 48.9, "r²SCAN-D4": 40.7, "LC-ωPBE-D3(BJ)": 50.4, "ωB97M-V in C-PCM": 49.0}, {"member": "F⁻", "ωB97M-V": 42.4, "PBE0-D3(BJ)": 44.4, "r²SCAN-D4": 33.3, "LC-ωPBE-D3(BJ)": 49.4, "ωB97M-V in C-PCM": 31.7}, {"member": "HF₂⁻", "ωB97M-V": 62.0, "PBE0-D3(BJ)": 56.9, "r²SCAN-D4": 45.0, "LC-ωPBE-D3(BJ)": 63.6, "ωB97M-V in C-PCM": 50.1}, {"member": "two HF", "ωB97M-V": 54.6, "PBE0-D3(BJ)": 55.9, "r²SCAN-D4": 48.7, "LC-ωPBE-D3(BJ)": 57.7, "ωB97M-V in C-PCM": 53.5}, {"member": "H₂F₃⁻", "ωB97M-V": 51.4, "PBE0-D3(BJ)": 51.9, "r²SCAN-D4": 40.5, "LC-ωPBE-D3(BJ)": 55.8, "ωB97M-V in C-PCM": 48.2}, {"member": "HF with H₃O⁺", "ωB97M-V": 50.6, "PBE0-D3(BJ)": 52.6, "r²SCAN-D4": 47.1, "LC-ωPBE-D3(BJ)": 53.9, "ωB97M-V in C-PCM": 52.2}, {"member": "F⁻ with NH₄⁺", "ωB97M-V": 58.4, "PBE0-D3(BJ)": 54.4, "r²SCAN-D4": 47.3, "LC-ωPBE-D3(BJ)": 65.0, "ωB97M-V in C-PCM": 42.6}, {"member": "HF₂⁻ with NH₄⁺", "ωB97M-V": 45.4, "PBE0-D3(BJ)": 42.3, "r²SCAN-D4": 30.8, "LC-ωPBE-D3(BJ)": 45.5, "ωB97M-V in C-PCM": 45.1}, {"member": "HF with HCl", "ωB97M-V": 42.8, "PBE0-D3(BJ)": 45.3, "r²SCAN-D4": 41.0, "LC-ωPBE-D3(BJ)": 46.1, "ωB97M-V in C-PCM": 40.2}, {"member": "HF with H₃PO₄", "ωB97M-V": 52.3, "PBE0-D3(BJ)": 47.3, "r²SCAN-D4": 39.6, "LC-ωPBE-D3(BJ)": 51.0, "ωB97M-V in C-PCM": 53.9}, {"member": "H₃PO₄", "ωB97M-V": 63.7, "PBE0-D3(BJ)": 61.2, "r²SCAN-D4": 57.5, "LC-ωPBE-D3(BJ)": 63.2, "ωB97M-V in C-PCM": 64.0}, {"member": "H₂PO₄⁻", "ωB97M-V": 56.7, "PBE0-D3(BJ)": 49.4, "r²SCAN-D4": 43.7, "LC-ωPBE-D3(BJ)": 51.7, "ωB97M-V in C-PCM": 48.5}, {"member": "H₃PO₄ with H₃O⁺", "ωB97M-V": 64.0, "PBE0-D3(BJ)": 56.2, "r²SCAN-D4": 53.0, "LC-ωPBE-D3(BJ)": 62.0, "ωB97M-V in C-PCM": 79.7}, {"member": "water, helped by H₃PO₄", "ωB97M-V": 73.6, "PBE0-D3(BJ)": 68.4, "r²SCAN-D4": 62.3, "LC-ωPBE-D3(BJ)": 71.5, "ωB97M-V in C-PCM": 82.2}, {"member": "water, helped by NH₃", "ωB97M-V": 63.0, "PBE0-D3(BJ)": 52.8, "r²SCAN-D4": 42.2, "LC-ωPBE-D3(BJ)": 57.5, "ωB97M-V in C-PCM": 53.7}, {"member": "OH⁻ with N(CH₃)₄⁺", "ωB97M-V": 22.8, "PBE0-D3(BJ)": 18.6, "r²SCAN-D4": 12.5, "LC-ωPBE-D3(BJ)": 21.6, "ωB97M-V in C-PCM": 13.4}, {"member": "HO₂⁻, keeping its O–O bond", "ωB97M-V": 40.8, "PBE0-D3(BJ)": 44.1, "r²SCAN-D4": 34.1, "LC-ωPBE-D3(BJ)": 47.2, "ωB97M-V in C-PCM": 27.3}]}, {"quantity": "the free energy of the whole reaction with the neutral reagent, between separate molecules with no explicit water at 25 °C, in kJ/mol", "methods_and_checks": ["Each cluster is a free molecule, whose name gives the bond that breaks after a dash, or as atoms 1 and 2 of its SMILES, and one step's rate isn't a film's etch rate. The functionals' values are def2-TZVPD single points by PySCF 2.15.1, in SMD water unless another continuum is named, on B3LYP-D4's structures, which a learned potential proposed, and with B3LYP-D4's vibrations. Any CCSD(T) is Psi4 1.11's DLPNO, with MP2's correction to the basis limit and ωB97M-V's solvation. The separate reactants are the cluster alone, and the etchant with its waters, each at 1 mol/L but for water, which is pure.", "Against eight measured equilibria, ωB97M-V's net reactions are 28 kJ/mol (109%) too favourable for the four in which HF replaces a borate's OH, and 6 (47%) off on average for the rest.", {"for": ["HF"], "about": "Against the NBS tables (Wagman et al., J. Phys. Chem. Ref. Data 11, Suppl. 2, 1982), ωB97M-V in SMD hydrates a lone HF 14 kJ/mol (43%) too weakly, and a water 4 kJ/mol (16%) too strongly, which by itself makes the side with HF too high."}], "members": [{"member": "water", "ωB97M-V": -7.1, "PBE0-D3(BJ)": -7.9, "r²SCAN-D4": -9.6, "LC-ωPBE-D3(BJ)": -6.8, "CCSD(T)": -7.4, "ωB97M-V in C-PCM": -6.6}, {"member": "HF", "ωB97M-V": -41.3, "PBE0-D3(BJ)": -40.8, "r²SCAN-D4": -45.8, "LC-ωPBE-D3(BJ)": -39.8, "CCSD(T)": -42.5, "ωB97M-V in C-PCM": -38.4}, {"member": "H₃PO₄", "ωB97M-V": 0.3, "PBE0-D3(BJ)": -0.9, "r²SCAN-D4": -1.2, "LC-ωPBE-D3(BJ)": -1.2, "CCSD(T)": -1.6, "ωB97M-V in C-PCM": -1.0}], "agreement": {"margin": 4.0, "all methods": {"on_each_member's_sign": {"agree": 2, "disagree": 0, "too_close_to_tell": 1}, "on_each_pair's_order": {"agree": 3, "disagree": 0}}, "PBE0-D3(BJ) against ωB97M-V": {"on_each_member's_sign": {"agree": 2, "disagree": 0, "too_close_to_tell": 1}, "on_each_pair's_order": {"agree": 3, "disagree": 0}, "mean_difference": -0.5, "mean_absolute_difference_as_percent_of_the_mean_size": 5.1, "mean_absolute_difference_in_changes_between_members_as_percent_of_their_mean_size": 4.1}, "r²SCAN-D4 against ωB97M-V": {"on_each_member's_sign": {"agree": 2, "disagree": 0, "too_close_to_tell": 1}, "on_each_pair's_order": {"agree": 3, "disagree": 0}, "mean_difference": -2.83, "mean_absolute_difference_as_percent_of_the_mean_size": 17.5, "mean_absolute_difference_in_changes_between_members_as_percent_of_their_mean_size": 7.2}, "LC-ωPBE-D3(BJ) against ωB97M-V": {"on_each_member's_sign": {"agree": 2, "disagree": 0, "too_close_to_tell": 1}, "on_each_pair's_order": {"agree": 3, "disagree": 0}, "mean_difference": 0.1, "mean_absolute_difference_as_percent_of_the_mean_size": 6.8, "mean_absolute_difference_in_changes_between_members_as_percent_of_their_mean_size": 7.2}, "CCSD(T) against ωB97M-V": {"on_each_member's_sign": {"agree": 2, "disagree": 0, "too_close_to_tell": 1}, "on_each_pair's_order": {"agree": 3, "disagree": 0}, "mean_difference": -1.13, "mean_absolute_difference_as_percent_of_the_mean_size": 7.0, "mean_absolute_difference_in_changes_between_members_as_percent_of_their_mean_size": 3.8}, "ωB97M-V in C-PCM against ωB97M-V": {"on_each_member's_sign": {"agree": 2, "disagree": 0, "too_close_to_tell": 1}, "on_each_pair's_order": {"agree": 3, "disagree": 0}, "mean_difference": 0.7, "mean_absolute_difference_as_percent_of_the_mean_size": 9.7, "mean_absolute_difference_in_changes_between_members_as_percent_of_their_mean_size": 10.1}}}]}